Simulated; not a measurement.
{"formula": "Ti2V2Mo3", "space_group": "R-3m", "property": "relaxed structure and formation energy", "method": {"name": "r²SCAN", "program": "dft", "known_error": "On magnetic metals in our tests, it missed measured formation enthalpies by 0.08 eV per atom and volumes by 2% on average. Its competing phases and elements may have used any of our builds. Put on one zero, their energies agreed within 0.13 meV per atom in nine of ten, but about one magnetic run in fifty ended in another state."}, "notes": ["A learned potential took the relaxation's first steps, and DFT finished it. No distortion of lower symmetry was looked for, except any that an order of spins or orbitals brings, so the crystal may be unstable against one.", "The hull is built from a list of measured and predicted phases of these elements, in the same method. Most of those were relaxed by a learned potential and then loosely by DFT, which in a few left the potential's cell as it was.", "In our tests the cohesive energies of 22 transition metals missed by 0.4 eV per atom on average, and a compound carries its elements' errors in proportion.", "The states at the Fermi level are averaged over about 0.1 eV.", "A label such as Mo1 counts that element's sites, in the structure's order.", "The formation energy is relative to ω-Ti (lower in r²SCAN than its usual form), bcc V and bcc Mo.", "Our list of phases has no other structure of this formula, so none was compared.", "r²SCAN can give a metal moments that are too large, or that the real one lacks, and can choose the wrong order."], "values": {"formation_energy_eV_per_atom": -0.077, "energy_above_hull_meV_per_atom": 38, "cohesive_energy_eV_per_atom": 5.16, "band_gap_eV": 0.0, "states_at_fermi_level_per_eV_per_atom": 0.93, "unenhanced_sommerfeld_coefficient_mJ_per_K2_per_mol_of_atoms": 2.18, "density_g_per_cm3": 7.53, "volume_Å3_per_atom": 15.3, "magnetic_order": "ferromagnetic", "kind_of_order_is_decided_in_this_method": true, "net_moment_μB_per_formula_unit": 3.15, "dimensions_of_bonding": 3, "is_polar": false, "nearest_neighbours_Å": {"Mo–Mo": 2.66, "Ti–V": 2.67, "V–Mo": 2.68}, "neighbours": {"Ti": "4 V (1 at 2.67 and 3 at 2.69 Å), 9 Mo (3 at 2.73, 3 at 3.10 and 3 at 3.13 Å) and 1 Ti at 2.86 Å", "V": "4 Ti (1 at 2.67 and 3 at 2.69 Å), 7 Mo (3 at 2.68, 1 at 2.73 and 3 at 3.18 Å) and 3 V at 3.09 Å", "Mo1": "6 V at 2.68 Å, 2 Mo at 2.81 Å and 6 Ti at 3.10 Å", "Mo2": "4 Mo (3 at 2.66 and 1 at 2.81 Å), 4 V (1 at 2.73 and 3 at 3.18 Å) and 6 Ti (3 at 2.73 and 3 at 3.13 Å)"}, "lowest_mixture_of_other_formulas": [{"formula": "V3Mo2", "space_group": "R-3m", "share_of_atoms": 0.476, "formation_energy_eV_per_atom": -0.121, "structure_is_by_analogy": true}, {"formula": "Ti3Mo2", "space_group": "R-3m", "share_of_atoms": 0.417, "formation_energy_eV_per_atom": -0.101, "structure_is_by_analogy": true}, {"formula": "TiMo2", "space_group": "I4/mmm", "share_of_atoms": 0.107, "formation_energy_eV_per_atom": -0.147, "structure_is_from": "OQMD"}], "energy_above_that_mixture_meV_per_atom": 38}, "structure": {"cell": {"a": 4.387, "c": 19.275}, "sites": [["Ti", "6c", 0, 0, 0.4258], ["V", "6c", 0, 0, 0.2872], ["Mo", "3a", 0, 0, 0], ["Mo", "6c", 0, 0, 0.1457]], "relaxed_in": "r²SCAN", "before_relaxation": {"source": "a calculated one from the Alexandria database", "space_group": "R-3m", "cell": {"a": 4.41, "c": 19.06}, "sites": [["Ti", "6c", 0, 0, 0.426], ["V", "6c", 0, 0, 0.288], ["Mo", "3a", 0, 0, 0], ["Mo", "6c", 0, 0, 0.145]]}}, "run_times": {"relaxation_and_ground_state": ["The learned potential PET-OMat, first guess at the structure, which DFT may not use (7 atoms): 11 s on 4 vCPUs (AMD EPYC).", "r²SCAN single point, 2 runs (7 atoms, spin-polarised): 13 s (108 k-points) and 32 s (320 k-points, light settings) on 4 vCPUs (Intel Xeon).", "r²SCAN relaxation, 5 runs (spin-polarised): from 14 s (7 atoms, 392 k-points, 8 steps) to 2.8 min (28 atoms, 120 k-points, 5 steps) on 16 vCPUs, summing to 3.8 min.", "r²SCAN single point, 14 runs: from 6 s (7 atoms, 320 k-points, light settings) to 60 s (14 atoms, 169 k-points, spin-polarised, light settings) on 4 vCPUs, summing to 5.7 min.", "r²SCAN single point, 12 runs (spin-polarised): from 9 s (14 atoms, 196 k-points, light settings) to 78 s (28 atoms, 216 k-points) on 16 vCPUs, summing to 4.0 min.", "r²SCAN single point with band energies (7 atoms, 864 k-points, bands at 213 k-points, spin-polarised): 13 s on 16 vCPUs (AMD EPYC).", "Together these used 2.6 vCPU-hours."]}}